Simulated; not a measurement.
{"formula": "Sr4Se3S", "space_group": "P4/mmm", "property": "point defect", "of": {"defect": "interstitial S"}, "method": {"name": "r²SCAN+rVV10 supercell at one k-point, searched from several starting structures in PBEsol, corrected for its size, and set against HSE06's band edges", "program": "VASP 6.6.1, with our DFT code for the band edges and the permittivity, and pydefect 0.10.1 for the correction"}, "notes": ["Charges from +2 to −2 were calculated, in a supercell of 48 atoms whose images lie 9.8 Å apart. There, at one mean-value k-point, away from Γ, VASP relaxed 16 defect structures with PBEsol, and then, with r²SCAN+rVV10, the best at each charge that the defect held. A relaxation stops, often at its first step in the second functional, once it is predicted to gain under 4 meV more in the first or 8 meV in the second, and that gain is counted. One that runs out of steps may have up to 50 meV left. The size correction (after Kumagai and Oba) uses a static permittivity of 10.3 to 10.5 by axis.", "The remaining notes are on the crystal's structure and ground state.", "The gap in r²SCAN+rVV10 is typically 20 to 30% too narrow, by our tests."], "caution": "Some of these results are doubtful; see the notes after them.", "structure": {"cell": {"a": 4.377, "c": 12.371}, "sites": [["Sr", "1a", 0, 0, 0], ["Sr", "1b", 0, 0, 0.5], ["Sr", "2h", 0.5, 0.5, 0.2549], ["Se", "1c", 0.5, 0.5, 0], ["Se", "2g", 0, 0, 0.2516], ["S", "1d", 0.5, 0.5, 0.5]], "relaxed_in": "r²SCAN+rVV10", "starting_structure": "a calculated one from the Open Quantum Materials Database"}, "values": {"host_band_gap_eV": 3.1, "stable_charges": [1, 0, -2], "transition_levels": [{"charges": "+1/0", "above_valence_band_eV": 0.18, "below_conduction_band_eV": 2.92}, {"charges": "0/-2", "above_valence_band_eV": 2.84, "below_conduction_band_eV": 0.27}], "formation_energy_with_fermi_level_at_valence_band_top_eV": {"+2": 1.32, "+1": 1.01, "0": 1.2, "-1": 4.38, "-2": 6.87}, "formation_energy_with_fermi_level_in_mid_gap_eV": 1.2, "growth_for_these_energies": {"favours_the_defect": "most", "chemical_potentials_from_elements_at_0_K_eV": {"S": -0.2}, "in_equilibrium_with": ["the phases into which the crystal would decompose, in its place", "elemental Se", "solid SrS from the Materials Project", "solid SrSe from the Materials Project"]}, "opposite_growth": {"chemical_potentials_from_elements_at_0_K_eV": {"S": -4.98}, "in_equilibrium_with": ["the phases into which the crystal would decompose, in its place", "elemental Sr", "solid SrS from the Materials Project"], "adds_to_formation_energy_eV": 4.78}, "unpaired_electrons": {"+1": 1, "0": 0, "-2": 0}, "capture_of_a_carrier": {"charge_before": -2, "captures": "hole", "zero_phonon_line_eV": 2.49, "relaxation_energy_eV": 0.94, "mean_phonon_energy_meV": 24, "huang_rhys_factor": 39.6, "classical_barrier_to_nonradiative_capture_eV": 0.64, "emission_peak_if_radiative_eV": 1.55, "emission_width_at_300_K_eV": 0.54}}, "ground_state": {"method": "r²SCAN+rVV10", "program": "our DFT code", "energy_above_hull_meV_per_atom": 8, "magnetic_order": "none"}, "notes_on_the_results": {"notes": ["Aligned by the mean electrostatic potential, HSE06's valence-band top lies 0.33 eV below r²SCAN+rVV10's, and its conduction-band bottom 0.19 eV above r²SCAN+rVV10's, whose gap is 2.58 eV with the supercell's settings. Unless it is said below, a deep level stays put while those edges move, so its depth changes by that edge's shift.", "The level (0/−2) takes more than one electron at once (negative U), and there the charge −1 lies 0.34 eV higher.", "At a charge of −2, it has 4 Sr at 2.67 to 2.72 Å, 2 S at 3.10 Å and 2 Se at 3.19 Å. At a charge of 0, it has 1 S at 2.09 Å, and one S atom has moved 1.0 Å away from it. At a charge of +1, with one unpaired electron and 56% of the atoms' spin on two S, it has 1 S at 2.04 Å, and one S atom has moved 1.0 Å away from it.", "At a charge of +2 it or the atoms near it can rearrange, but the best such structure that was found misses being stable by 0.31 eV where it comes nearest: it has 1 S at 2.09 Å and 1 Se at 2.42 Å, and one Sr atom has moved 0.7 Å away from it.", "These energies put the crystal 8 meV per atom above its competing phases of other formulas, which is within the functional's error, so it is taken as level with them, which narrows the chemical potentials' range or fixes them. From its element at 0 K, whatever else that would form, it costs 0.20 eV less.", "At a charge of −2 the defect can capture a hole from the valence-band top, which frees 2.49 eV. The atoms then move, by 5.7 amu^½ Å in mass-weighted distance, and give 0.94 eV to phonons, so the emission peaks at 1.55 eV. Of that relaxation, 0.22 eV is the correction for the cell's size, mostly for the ions' polarisation beyond it. The motion and its forces are only those within the cell. By the forces that set off that motion, the phonons' mean energy is 24 meV, and so the Huang–Rhys factor is 40. That makes the band 0.35 eV wide at half its height in the cold, and 0.54 eV at 300 K. The two states' parabolas cross 0.64 eV up, which is the classical barrier to capture without light. Any error in HSE06's gap passes into these energies. This capture is at the level (−1/−2), 2.49 eV above the valence-band top and 0.61 eV below the conduction-band bottom. That isn't among the levels above, since the state at a charge of −1 misses being stable by 0.34 eV where it comes nearest. In that state, with one unpaired electron and 75% of the atoms' spin on two S, it has 4 Sr at 2.67 to 3.06 Å and 2 S at 2.68 to 2.89 Å. Stiff modes rule the phonons' mean energy, so the Huang–Rhys factor is a lower bound. In our tests in GaN, this method's emission peaks were 0.15 to 0.9 eV too low.", "That near the conduction-band bottom, and at so high a charge, (0/−2) may not lie in the gap at all, given the error of the correction for the cell's size.", "The level (+1/0) lies inside r²SCAN's own valence band, and would leave the gap if it moved with that edge to HSE06's. Each charge's spin was chosen at a k-point that splits degenerate levels, and in PBEsol unless another came close there, so a higher one may be the true one. Only its likeliest places were calculated, so a lower one may have been missed. Only the nearest neighbours are listed, so longer bonds may be left out. HSE06 often makes so wide a gap too narrow, by a few tenths of an eV or, in the widest, by over 2 eV, so levels may lie further from one edge or both than is given, and one just inside the true gap may be missed. The edges' error also passes into the formation energies of charged states, and of those with a shallow or localised carrier.", "Another form of this crystal is 4 meV per atom lower, so this one may be unstable to a distortion that this supercell can't hold."], "on_the_method": {"known_error": "This sort of defect wasn't checked systematically, but donors' levels deeper than 0.1 eV were 0.4 eV from measured ones on average, and anion vacancies' 0.6 eV; formation energies were 0.5 eV off for Schottky and Frenkel pairs, nearly all in halides, and a like calculation of neutral oxygen vacancies was 0.8 eV off."}}, "run_times": {"this_property": ["Our DFT code, r²SCAN single point, 2 runs (8 atoms): 12 s (36 k-points) and 19 s (144 k-points) on 4 vCPUs (Intel Xeon).", "Our DFT code, r²SCAN single point with band energies, 3 runs (8 atoms): from 10 s (36 k-points, bands at 8 k-points) to 16 s (36 k-points, bands at 40 k-points) on 4 vCPUs (Intel Xeon), summing to 39 s.", "Our DFT code, HSE06 single point (8 atoms, 36 k-points): 24 s on 16 vCPUs (Intel Xeon).", "Our DFT code, r²SCAN DFPT Γ-point phonons, permittivity and Born charges with their ground state (8 atoms, 72 k-points, further k-points of its own for the field's response): 55 s on 16 vCPUs (Intel Xeon).", "pydefect, finite-size charge corrections, 17 runs: 2 to 3 s each on 4 vCPUs, summing to 38 s.", "Its runs, timed or not, include those on the perfect crystal, and any on an element, but not those behind its hull of competing phases."]}}